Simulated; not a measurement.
{"film": "amorphous Al₂O₃", "guest": "Ta", "charge": "+3", "method": "Plane-wave PAW DFT in our DFT code, at Γ, in fixed periodic cells with one added atom of the guest. Many starts were proposed by a learned potential, and r²SCAN found every structure here, with a cutoff of 330 eV, coarse grids and a held total spin. Energies are single points at those structures, with a free spin and the program's search for lower electronic states, in r²SCAN, r²SCAN+rVV10 and PBEsol at 570 eV, and in HSE06 and DD-PBE0 at 510 eV. (The cutoffs are smooth, and the program's warnings quote their upper ends, 10% higher.) Another method may prefer another site, spin or path than r²SCAN's. DD-PBE0 is PBE0 with 1/ε∞ of exact exchange, here 0.36. A full shell with a wide gap was tested for a magnetic state only in r²SCAN. There is no spin–orbit coupling, and no thermal or zero-point term. A cell's highest filled and lowest empty Kohn–Sham levels are given where they lie at the guest, shifted for its images, which can put them outside the gap.", "cells": "The film is modelled by 6 periodic cells, with no surface, which were chosen from 8 for a low energy and a wide gap. First the learned potential PET-MAD-S 1.6 quenched them from the melt at a median rate of about 60 K/ps, with springs to keep hot anions from pairing. r²SCAN, in an earlier build of our DFT code, then aged each by keeping whichever of over 100 local disturbances lowered it, and r²SCAN+rVV10 relaxed it to zero stress. This record uses 4 of them.", "check_against_measurements": "This film and charge haven't been checked. In the method's main check, which it missed, singly charged ions' barriers in SiO₂ and As₂Se₃ were about a quarter too low. Six looser comparisons were from 56% too low to 31% too high, and four disputed or doubtful measurements were missed by factors of 2 to 9.", "known_errors": "Cells' barriers scatter by a median 21% of their mean. A missed chain leaves a barrier too high, and a missed site too low. Searched twice as hard from another seed, 11 barriers under 2.8 eV moved by a mean of 7% (37% at worst). Higher ones are usually too high: 11 moved by a mean of 12% (39% at worst), mostly downwards. The RPA, at r²SCAN's structures, differed from 113 full shells' barriers by a mean of 4%, and VASP's r²SCAN from 14 barriers by 1%. In cells four times as large, 9 barriers at charge +1 moved by a mean of 1.4%, and 3 other saddles weren't found again. Real films have rarer and deeper traps, and other defects, than a few small cells do.", "film_alone": {"atoms_in_a_cell": {"Al": 44, "O": 66}, "density_g_per_cm3": 3.18, "r²SCAN_permittivity_at_Γ_as_a_median_of_three_cells": {"static": 7.99, "optical": 2.79}, "gap_at_Γ_eV": {"r²SCAN": 4.46, "r²SCAN+rVV10": 4.38, "PBEsol": 3.7, "HSE06": 5.53, "DD-PBE0": 7.41}}, "definitions": "A cell's barrier is the highest top on the lowest chain of hops found that takes the guest from its lowest site to a site at least 10 Å away, and counts from the lowest site. The search, in r²SCAN, pulled the guest from the low sites in many directions, ran elastic bands between some of them, converged the saddles that mattered, and relaxed to both sides of each. The other methods were run only at the first site and r²SCAN's one or two highest tops, so they can miss their own highest. It's that atom's own barrier, with no field and no other defect. The charge is the whole cell's, and the barrier has no correction for its images. The film's strain energy is that of its atoms as they stand, with the guest taken away, over the untouched film. Its lasting change compares the last site with the first, each emptied and relaxed. Two of the film's atoms count as bonded up to 0.33 Å over their covalent radii's sum, unless both are Si, Ge, B or P and they share two or more N, O or C neighbours. A bond is listed as broken or made only if their distance also changes by over 0.5 Å, and a metal's contacts with metals, Si or Ge aren't listed.", "this_charge's_mean_energy_over_the_stablest_at_mid-gap_eV": {"r²SCAN": 0.03, "HSE06": 0.32}, "methods_spread_percent_of_r²SCAN's": 8, "methods_agree_on_the_cells'_order": false, "rates": {"about": "log₁₀ of the rate a second of such a move, from each method's mean barrier, with an assumed prefactor of 10¹³ a second, no field, and the film and the charge unchanged. An error of 0.2 eV is 1.5 powers of ten at 400 °C.", "100 °C": {"r²SCAN": -46.4, "r²SCAN+rVV10": -46.4, "PBEsol": -43.3, "HSE06": -46.6, "DD-PBE0": -48.0, "r²SCAN's_slowest_and_fastest_cells": [-61.3, -35.6]}, "400 °C": {"r²SCAN": -19.9, "r²SCAN+rVV10": -19.9, "PBEsol": -18.2, "HSE06": -20.0, "DD-PBE0": -20.8, "r²SCAN's_slowest_and_fastest_cells": [-28.2, -14.0]}}, "by_cell": {"cell 1": {"search": "8 paths that a learned potential proposed, 1893 pulls and 55 bands met 749 sites and 137 converged saddles, in 75,967 force calls, of which the last 12,050 gained little or nothing. It had gone on from a lower site that was found after it first ended.", "r²SCAN": {"lowest_site": {"film's_bonds_changed": {"broken": {"Al–O": 22}, "made": {"Al–O": 19}}, "neighbours_Å": "O 2.04, O 2.09, O 2.15, O 2.20, O 2.38, O 2.42", "guest's_Bader_charge_e": 2.09, "cell's_moment_μB": 2.0, "guest's_Hirshfeld_moment_μB": 1.48, "highest_filled_level": {"over_the_film's_valence_edge_eV": 2.25, "share_on_the_guest": 0.67}, "film's_strain_energy_eV": 4.76}, "highest_top": {"distance_from_the_lowest_site_Å": 9.2, "film's_bonds_changed_since_then": {"broken": {"Al–O": 16}, "made": {"Al–O": 18}}, "guest's_Bader_charge_e": 2.04, "cell's_moment_μB": 2.0, "guest's_Hirshfeld_moment_μB": 1.47, "highest_filled_level": {"over_the_film's_valence_edge_eV": 1.51, "share_on_the_guest": 0.68}, "lowest_empty_level": {"over_the_film's_valence_edge_eV": 3.03, "share_on_the_guest": 0.3}, "film's_strain_energy_eV": 6.3}, "hops": [{"top_eV": 3.06, "next_site_eV": 1.03, "guest_moves_Å": 0.1, "film's_largest_move_Å": 1.3, "lesser_sites_passed": 6}, {"top_eV": 3.12, "next_site_eV": 2.29, "guest_moves_Å": 1.2, "film's_largest_move_Å": 3.0, "lesser_sites_passed": 5}, {"top_eV": 3.31, "next_site_eV": 0.33, "guest_moves_Å": 3.4, "film's_largest_move_Å": 2.1, "lesser_sites_passed": 5}, {"top_eV": 3.57, "neighbours_at_the_top_Å": "O 2.04, O 2.11, O 2.12, O 2.31, O 2.73, O 2.94", "next_site_eV": 2.59, "guest_moves_Å": 3.0, "film's_largest_move_Å": 1.2, "lesser_sites_passed": 1}, {"top_eV": 3.57, "next_site_eV": 2.42, "neighbours_there_Å": "O 2.02, O 2.02, O 2.12, O 2.19, O 2.20, O 2.31", "guest_moves_Å": 2.1, "film's_largest_move_Å": 0.6}, {"top_eV": 3.74, "next_site_eV": 2.89, "guest_moves_Å": 1.7, "film's_largest_move_Å": 1.0, "lesser_sites_passed": 3}], "film's_bonds_changed_at_the_end": {"broken": {"Al–O": 20}, "made": {"Al–O": 19}}, "lasting_change_in_the_film_eV": 1.15}}, "cell 2": {"search": "16 paths that a learned potential proposed, 887 pulls and 52 bands met 652 sites and 92 converged saddles, in 60,477 force calls, of which the last 7,618 gained little or nothing. It had gone on from a lower site that was found after it first ended.", "r²SCAN": {"lowest_site": {"film's_bonds_changed": {"broken": {"Al–O": 9}, "made": {"Al–O": 7}}, "guest's_Bader_charge_e": 2.13, "cell's_moment_μB": 0, "highest_filled_level": {"over_the_film's_valence_edge_eV": 0.82, "share_on_the_guest": 0.34}, "lowest_empty_level": {"over_the_film's_valence_edge_eV": 2.82, "share_on_the_guest": 0.61}, "film's_strain_energy_eV": 10.26, "atoms_within_3.6_Å_of_the_guest_xyz": "O -0.05 1.88 -0.01; O 1.59 -0.11 1.07; O 0.90 -1.02 -1.45; O -1.73 -0.82 -0.78; O 0.37 -2.16 0.56; Al -1.28 -2.41 -0.11; Al 0.95 -1.50 2.20; Al 1.90 -2.23 -0.60; Al 1.55 2.58 -0.60; O -0.72 0.21 -3.06; O 2.80 1.33 -0.82; O 1.09 2.06 -2.36; Al -2.16 -0.55 -2.52; Al -1.95 -1.39 2.42; Al -0.82 3.16 1.11; Al 3.41 0.40 0.58; Al 0.53 -1.11 -3.30; O -0.51 2.29 2.63"}, "highest_top": {"distance_from_the_lowest_site_Å": 8.3, "film's_bonds_changed_since_then": {"broken": {"Al–O": 14}, "made": {"Al–O": 13}}, "guest's_Bader_charge_e": 1.84, "cell's_moment_μB": 0, "highest_filled_level": {"over_the_film's_valence_edge_eV": 0.61, "share_on_the_guest": 0.41}, "lowest_empty_level": {"over_the_film's_valence_edge_eV": 2.4, "share_on_the_guest": 0.61}, "film's_strain_energy_eV": 10.37, "atoms_within_3.6_Å_of_the_guest_xyz": "O 0.65 0.18 1.80; O -1.30 -1.30 -0.62; O 0.75 -0.49 -1.85; O -1.67 0.56 1.15; Al 1.07 -2.01 1.22; O -1.68 1.09 -1.64; Al -1.09 -0.66 -2.34; Al -1.91 1.88 0.00; O -0.40 2.59 0.81; O 0.93 2.14 -1.48; Al -0.56 1.53 2.31; Al 1.18 2.83 0.07; O 2.43 1.89 0.90; O -0.14 -2.05 2.66; Al 2.31 0.70 2.34; O 2.90 -0.95 1.44; O 0.62 -3.32 0.05; Al 0.61 -2.94 -1.74; Al 2.57 -0.80 -2.24; Al -2.20 -2.76 -0.17"}, "hops": [{"top_eV": 4.34, "neighbours_at_the_top_Å": "O 1.92, O 2.04, O 2.13, O 2.19, O 2.42, Al 2.54", "next_site_eV": 2.82, "guest_moves_Å": 4.0, "film's_largest_move_Å": 2.0, "lesser_sites_passed": 10}, {"top_eV": 4.45, "neighbours_at_the_top_Å": "O 1.98, O 1.98, O 2.06, O 2.09, O 2.13, Al 2.46, O 2.54", "next_site_eV": 1.6, "neighbours_there_Å": "O 1.88, O 2.00, O 2.10, O 2.13, O 2.13, O 2.53, Al 2.61", "guest_moves_Å": 2.6, "film's_largest_move_Å": 1.2, "lesser_sites_passed": 2}, {"top_eV": 3.35, "next_site_eV": 1.69, "neighbours_there_Å": "O 1.88, O 1.88, O 2.13, O 2.19, Al 2.67, O 2.68", "guest_moves_Å": 2.2, "film's_largest_move_Å": 1.4, "lesser_sites_passed": 7}, {"top_eV": 4.08, "next_site_eV": 0.73, "neighbours_there_Å": "O 1.95, O 1.96, O 1.96, O 1.97, O 2.12, Al 2.64", "guest_moves_Å": 2.7, "film's_largest_move_Å": 1.8, "lesser_sites_passed": 7}, {"top_eV": 5.5, "next_site_eV": 2.63, "neighbours_there_Å": "O 1.91, O 1.93, O 2.00, O 2.20, O 2.46", "guest_moves_Å": 3.8, "film's_largest_move_Å": 2.3, "lesser_sites_passed": 6}, {"top_eV": 4.85, "top_is": "the highest point of a pull or a band, as no saddle converged", "neighbours_at_the_top_Å": "O 1.89, O 2.03, O 2.10, O 2.31, O 2.32", "next_site_eV": 0.96, "neighbours_there_Å": "O 2.00, O 2.04, O 2.12, O 2.20, O 2.21, O 2.22, O 2.90", "guest_moves_Å": 3.5, "film's_largest_move_Å": 1.4, "lesser_sites_passed": 2}], "film's_bonds_changed_at_the_end": {"broken": {"Al–O": 7}, "made": {"Al–O": 7}}, "lasting_change_in_the_film_eV": -1.99}}, "cell 4": {"search": "15 paths that a learned potential proposed, 521 pulls and 29 bands met 384 sites and 98 converged saddles, in 34,545 force calls, of which the last 5,092 gained little or nothing. It had gone on from a lower site that was found after it first ended.", "r²SCAN": {"lowest_site": {"film's_bonds_changed": {"broken": {"Al–O": 12}, "made": {"Al–O": 12}}, "neighbours_Å": "O 1.77, O 1.96, O 2.02, O 2.03, O 2.06, O 2.38", "guest's_Bader_charge_e": 2.97, "cell's_moment_μB": 0, "lowest_empty_level": {"over_the_film's_valence_edge_eV": 2.45, "share_on_the_guest": 0.62}, "film's_strain_energy_eV": 14.15}, "highest_top": {"distance_from_the_lowest_site_Å": 9.5, "film's_bonds_changed_since_then": {"broken": {"Al–O": 14}, "made": {"Al–O": 18}}, "guest's_Bader_charge_e": 2.94, "cell's_moment_μB": 0, "lowest_empty_level": {"over_the_film's_valence_edge_eV": 1.76, "share_on_the_guest": 0.63}, "film's_strain_energy_eV": 15.7}, "hops": [{"top_eV": 4.58, "next_site_eV": 2.32, "neighbours_there_Å": "O 1.79, O 1.82, O 2.05, O 2.09, O 2.16, O 2.75", "guest_moves_Å": 2.7, "film's_largest_move_Å": 1.7, "lesser_sites_passed": 4}, {"top_eV": 4.1, "top_is": "the highest point of a pull or a band, as no saddle converged", "next_site_eV": 2.27, "neighbours_there_Å": "O 1.78, O 1.89, O 1.92, O 2.04, O 2.09, O 2.44", "guest_moves_Å": 1.0, "film's_largest_move_Å": 1.5, "lesser_sites_passed": 1}, {"top_eV": 4.62, "neighbours_at_the_top_Å": "O 1.80, O 2.01, O 2.03, O 2.04, O 2.14, O 2.28, O 2.78", "next_site_eV": 2.97, "guest_moves_Å": 2.6, "film's_largest_move_Å": 2.2, "lesser_sites_passed": 4}, {"top_eV": 3.63, "next_site_eV": 2.94, "neighbours_there_Å": "O 1.82, O 1.91, O 1.93, O 2.14, O 2.28, O 2.31, O 2.95", "guest_moves_Å": 1.2, "film's_largest_move_Å": 2.1, "lesser_sites_passed": 5}, {"top_eV": 4.76, "next_site_eV": 2.4, "neighbours_there_Å": "O 1.91, O 1.97, O 2.09, O 2.09, O 2.09, O 2.10, O 2.90", "guest_moves_Å": 2.9, "film's_largest_move_Å": 3.1, "lesser_sites_passed": 5}, {"top_eV": 3.81, "next_site_eV": 3.37, "neighbours_there_Å": "O 1.92, O 1.96, O 2.02, O 2.04, O 2.12, O 2.22", "guest_moves_Å": 1.8, "film's_largest_move_Å": 1.5, "lesser_sites_passed": 2}], "film's_bonds_changed_at_the_end": {"broken": {"Al–O": 25}, "made": {"Al–O": 26}}, "lasting_change_in_the_film_eV": 2.19}}}, "doubts": ["Some of these results are doubtful; see the notes after them."], "notes_on_the_results": {"doubts": ["In cell 1 the guest leaves the film damaged, so a lower way probably exists, which may be a collective one.", "In cell 3 the guest leaves the film damaged, so a lower way probably exists, which may be a collective one.", "In the single step over the highest top in cell 3, one of the film's atoms moves 1.4 Å, and the guest only 0.3 Å. That may be what frees the guest, or a lower chain may avoid it.", "At the lowest site in cell 4, in r²SCAN+rVV10 and PBEsol, an electron lies in the film, away from the guest.", "In cell 4 the guest leaves the film damaged, so a lower way probably exists, which may be a collective one."]}, "run_times": ["further relaxations at one charge, in r²SCAN at the searches' cutoff, in our DFT code, 4 runs (111 atoms): 75 to 120 s each on one H100.", "a stretch of the search for hops, in r²SCAN at the searches' cutoff, in our DFT code, 21 runs (111 atoms): 296 to 4,022 s each on one H100.", "searches for saddles and their ends with a learned potential, and not DFT, 14 runs (111 atoms): 265 to 996 s each on one shared H100.", "saddles from proposed paths, in r²SCAN at the searches' cutoff, in our DFT code, 7 runs (111 atoms): 181 to 305 s each on one H100.", "bands that could complete a lower chain, in r²SCAN at the searches' cutoff, in our DFT code, 7 runs (111 atoms): 32 to 118 s each on one H100.", "relaxations of the film with the guest taken out, in r²SCAN at the searches' cutoff, in our DFT code, 7 runs (110 atoms): 93 to 498 s each on 4 vCPUs (AMD EPYC, AMD EPYC 9755, Intel Xeon).", "single points in r²SCAN, with the search for lower states, in our DFT code, 19 runs (110 to 111 atoms): 58 to 1,053 s each on 8 vCPUs (AMD EPYC 9755).", "single points in r²SCAN, then r²SCAN+rVV10, then PBEsol, with the search for lower states, in our DFT code, 11 runs (111 atoms): 180 to 369 s each on 8 vCPUs (AMD EPYC 9755).", "single points in HSE06, then DD-PBE0, with the search for lower states, in our DFT code, 11 runs (111 atoms): 30 to 58 s each on one H100."]}